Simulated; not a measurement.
{"material": "amorphous Sm₀.₈Nb₀.₂O₁.₇ on GaN", "family": "amorphous insulators on GaN and silicon carbide", "design": {"channel": "GaN", "host": "Sm", "guest": "Nb", "share": 0.2, "nitrogen": 0}, "what": "one periodic stack of amorphous Sm₀.₈Nb₀.₂O₁.₇ and GaN(0001), with two interfaces", "formula": "Ga120Nb7Sm29H18N120O70", "method": "Quenched from the melt with the learned potential PET-MAD, and partly relaxed in r²SCAN (our DFT code) with the channel's inner planes held. The barriers use this stack's line-up, HSE06 edges for the channel, and dielectric-dependent PBE0 edges for the vibrating glass. The channel is two mirrored halves, whose backs are capped with hydrogen and face each other across a gap.", "check_against_measurements": {"summary": "Barriers for holes were compared with 18 photoemission values from three groups, mostly of simple oxides on GaN. A change of insulator within one group's values was 0.63 eV off, against 1.03 eV for predicting no change, but among the metal oxides alone it was hardly better than predicting no change. Barriers for electrons failed the same check (1.6 eV off, no better than no change), and oxynitrides, the interface's own dipole and the other properties are unchecked.", "properties": {"barrier for holes": {"bar": "missed, with an error in a change of 0.63 eV, where 0.5 was allowed and predicting no change gives 1.03", "least_change_taken_as_resolved": "0.65 eV"}}, "failed": {"barrier for electrons": "an error in a change of 1.63 eV, against a bar of 0.50 and 1.60 for predicting no change"}}, "known_limit": "Against 12 measured cases on GaN and SiC, ten of this method's conduction edges were within about 0.8 eV, as often high as low. MgO's was about 3 eV too low, and that of an oxide of Al and Ti 1.5 eV too high. So a change in the barrier for electrons between insulators was no better than predicting none. Where our DFT code holds a lanthanide's 4f shell in the core, it uses pslibrary's PAW files with an added f projector. That projector was set by agreement with VASP, so a repeat in VASP isn't wholly independent.", "caveats": ["The learned potential treated Sm as Y. DFT has Sm with its 4f shell in the core, so the edges leave out any 4f levels.", "By our own rule, a cell is partly crystallised if its cations' strongest Bragg peak is over half a perfect crystal's. Glassy ones have 0.15 to 0.4 of it, and some lie between.", "The hybrid's gaps of these glasses can miss those of real films by about 2 eV either way. Silica's is 9.9 eV against a measured 8.9 (Afanas'ev and Stesmans, 2000), and MgO's barriers on GaN are 2.3 eV for holes and 0.1 for electrons, against a measured 1.2 and 2.8 (Supardan and colleagues, 2019)."], "quench_ps": 13.8, "partly_crystallised": false, "strongest_bragg_peak_of_the_cations": 0.305, "barriers_ev": {"electrons": 1.432, "holes": 0.719}, "r2scan_gap_at_one_k_point_ev": 1.945, "largest_force_left_ev_angstrom": 0.3, "structure_from_learned_potential": {"lattice_angstrom": [[9.567, 5.524, 0.0], [-9.567, 5.524, 0.0], [0.0, 0.0, 45.456]], "sites_fractional": [["Ga", 0.9917, 0.4933, 0.6187], ["Ga", 0.1714, 0.838, 0.6199], ["Ga", 0.0036, 0.0019, 0.6188], ["Ga", 0.1678, 0.3382, 0.6164], ["Ga", 0.3348, 0.6723, 0.6101], ["Ga", 0.3343, 0.1631, 0.6166], ["Ga", 0.501, 0.5002, 0.6076], ["Ga", 0.6677, 0.8293, 0.6192], ["Ga", 0.508, 0.0117, 0.6197], ["Ga", 0.667, 0.3471, 0.617], ["Ga", 0.8431, 0.673, 0.617], ["Ga", 0.835, 0.1653, 0.6179], ["N", 0.1632, 0.6646, 0.6048], ["N", 0.3374, 0.998, 0.603], ["N", 0.1691, 0.1706, 0.6035], ["N", 0.3363, 0.5057, 0.6015], ["N", 0.5045, 0.8394, 0.6045], ["N", 0.496, 0.3317, 0.6013], ["N", 0.6702, 0.666, 0.6024], ["N", 0.8329, 0.9965, 0.6038], ["N", 0.6719, 0.1773, 0.6039], ["N", 0.8361, 0.5058, 0.6021], ["N", 0.0081, 0.8394, 0.6032], ["N", 0.0, 0.3324, 0.6027], ["Ga", 0.1634, 0.6665, 0.5603], ["Ga", 0.3337, 0.9988, 0.5606], ["Ga", 0.1664, 0.1662, 0.5606], ["Ga", 0.3316, 0.4992, 0.5578], ["Ga", 0.5032, 0.837, 0.5602], ["Ga", 0.4996, 0.3305, 0.5585], ["Ga", 0.6699, 0.6692, 0.5591], ["Ga", 0.8343, 0.0002, 0.5609], ["Ga", 0.6677, 0.1681, 0.5609], ["Ga", 0.8337, 0.5007, 0.5599], ["Ga", 0.0018, 0.835, 0.5606], ["Ga", 0.999, 0.3329, 0.5603], ["N", 0.0, 0.5, 0.546], ["N", 0.1667, 0.8333, 0.546], ["N", 0.0, 0.0, 0.546], ["N", 0.1667, 0.3333, 0.546], ["N", 0.3333, 0.6667, 0.546], ["N", 0.3333, 0.1667, 0.546], ["N", 0.5, 0.5, 0.546], ["N", 0.6667, 0.8333, 0.546], ["N", 0.5, 0.0, 0.546], ["N", 0.6667, 0.3333, 0.546], ["N", 0.8333, 0.6667, 0.546], ["N", 0.8333, 0.1667, 0.546], ["Ga", 0.0, 0.5, 0.503], ["Ga", 0.1667, 0.8333, 0.503], ["Ga", 0.0, 0.0, 0.503], ["Ga", 0.1667, 0.3333, 0.503], ["Ga", 0.3333, 0.6667, 0.503], ["Ga", 0.3333, 0.1667, 0.503], ["Ga", 0.5, 0.5, 0.503], ["Ga", 0.6667, 0.8333, 0.503], ["Ga", 0.5, 0.0, 0.503], ["Ga", 0.6667, 0.3333, 0.503], ["Ga", 0.8333, 0.6667, 0.503], ["Ga", 0.8333, 0.1667, 0.503], ["N", 0.1667, 0.6667, 0.4889], ["N", 0.3333, 1.0, 0.4889], ["N", 0.1667, 0.1667, 0.4889], ["N", 0.3333, 0.5, 0.4889], ["N", 0.5, 0.8333, 0.4889], ["N", 0.5, 0.3333, 0.4889], ["N", 0.6667, 0.6667, 0.4889], ["N", 0.8333, 1.0, 0.4889], ["N", 0.6667, 0.1667, 0.4889], ["N", 0.8333, 0.5, 0.4889], ["N", 0.0, 0.8333, 0.4889], ["N", 1.0, 0.3333, 0.4889], ["Ga", 0.1667, 0.6667, 0.4458], ["Ga", 0.3333, 1.0, 0.4458], ["Ga", 0.1667, 0.1667, 0.4458], ["Ga", 0.3333, 0.5, 0.4458], ["Ga", 0.5, 0.8333, 0.4458], ["Ga", 0.5, 0.3333, 0.4458], ["Ga", 0.6667, 0.6667, 0.4458], ["Ga", 0.8333, 1.0, 0.4458], ["Ga", 0.6667, 0.1667, 0.4458], ["Ga", 0.8333, 0.5, 0.4458], ["Ga", 0.0, 0.8333, 0.4458], ["Ga", 1.0, 0.3333, 0.4458], ["N", 0.0, 0.5, 0.4318], ["N", 0.1667, 0.8333, 0.4318], ["N", 0.0, 0.0, 0.4318], ["N", 0.1667, 0.3333, 0.4318], ["N", 0.3333, 0.6667, 0.4318], ["N", 0.3333, 0.1667, 0.4318], ["N", 0.5, 0.5, 0.4318], ["N", 0.6667, 0.8333, 0.4318], ["N", 0.5, 0.0, 0.4318], ["N", 0.6667, 0.3333, 0.4318], ["N", 0.8333, 0.6667, 0.4318], ["N", 0.8333, 0.1667, 0.4318], ["Ga", 0.0, 0.5, 0.3887], ["Ga", 0.1667, 0.8333, 0.3887], ["Ga", 0.0, 0.0, 0.3887], ["Ga", 0.1667, 0.3333, 0.3887], ["Ga", 0.3333, 0.6667, 0.3887], ["Ga", 0.3333, 0.1667, 0.3887], ["Ga", 0.5, 0.5, 0.3887], ["Ga", 0.6667, 0.8333, 0.3887], ["Ga", 0.5, 0.0, 0.3887], ["Ga", 0.6667, 0.3333, 0.3887], ["Ga", 0.8333, 0.6667, 0.3887], ["Ga", 0.8333, 0.1667, 0.3887], ["N", 0.1667, 0.6667, 0.3746], ["N", 0.3333, 1.0, 0.3746], ["N", 0.1667, 0.1667, 0.3746], ["N", 0.3333, 0.5, 0.3746], ["N", 0.5, 0.8333, 0.3746], ["N", 0.5, 0.3333, 0.3746], ["N", 0.6667, 0.6667, 0.3746], ["N", 0.8333, 1.0, 0.3746], ["N", 0.6667, 0.1667, 0.3746], ["N", 0.8333, 0.5, 0.3746], ["N", 0.0, 0.8333, 0.3746], ["N", 1.0, 0.3333, 0.3746], ["H", 0.3333, 1.0, 0.3522], ["H", 0.1667, 0.1667, 0.3522], ["H", 0.3333, 0.5, 0.3522], ["H", 0.5, 0.8333, 0.3522], ["H", 0.6667, 0.6667, 0.3522], ["H", 0.6667, 0.1667, 0.3522], ["H", 0.8333, 0.5, 0.3522], ["H", 0.0, 0.8333, 0.3522], ["H", 1.0, 0.3333, 0.3522], ["Ga", 0.9968, 0.4937, 0.0009], ["Ga", 0.1693, 0.8388, 0.0032], ["Ga", 0.9967, 0.9954, 0.9972], ["Ga", 0.1644, 0.3329, 0.0028], ["Ga", 0.3327, 0.6674, 0.0016], ["Ga", 0.3354, 0.1671, 0.9979], ["Ga", 0.5025, 0.5004, 0.0017], ["Ga", 0.6653, 0.8309, 0.0], ["Ga", 0.5006, 0.0016, 0.9966], ["Ga", 0.6673, 0.3338, 0.0004], ["Ga", 0.836, 0.6631, 0.9988], ["Ga", 0.8346, 0.1629, 0.9973], ["N", 0.1649, 0.6651, 0.0141], ["N", 0.3396, 0.0053, 0.0143], ["N", 0.1655, 0.1633, 0.0123], ["N", 0.3346, 0.5, 0.0147], ["N", 0.4993, 0.8351, 0.0135], ["N", 0.4988, 0.3329, 0.0141], ["N", 0.6692, 0.6649, 0.0138], ["N", 0.8331, 0.9981, 0.0133], ["N", 0.668, 0.1645, 0.0124], ["N", 0.8334, 0.4989, 0.0149], ["N", 0.9976, 0.8334, 0.0143], ["N", 0.9969, 0.3287, 0.015], ["Ga", 0.166, 0.666, 0.0573], ["Ga", 0.3358, 0.0018, 0.0569], ["Ga", 0.1664, 0.1648, 0.0563], ["Ga", 0.3339, 0.5002, 0.0577], ["Ga", 0.5004, 0.8347, 0.0567], ["Ga", 0.4997, 0.3327, 0.057], ["Ga", 0.6678, 0.6668, 0.057], ["Ga", 0.8341, 0.0006, 0.0563], ["Ga", 0.667, 0.1658, 0.0559], ["Ga", 0.8332, 0.5002, 0.0572], ["Ga", 0.9986, 0.8335, 0.057], ["Ga", 0.9984, 0.3321, 0.0575], ["N", 0.0, 0.5, 0.0712], ["N", 0.1667, 0.8333, 0.0712], ["N", 0.0, 0.0, 0.0712], ["N", 0.1667, 0.3333, 0.0712], ["N", 0.3333, 0.6667, 0.0712], ["N", 0.3333, 0.1667, 0.0712], ["N", 0.5, 0.5, 0.0712], ["N", 0.6667, 0.8333, 0.0712], ["N", 0.5, 0.0, 0.0712], ["N", 0.6667, 0.3333, 0.0712], ["N", 0.8333, 0.6667, 0.0712], ["N", 0.8333, 0.1667, 0.0712], ["Ga", 0.0, 0.5, 0.1143], ["Ga", 0.1667, 0.8333, 0.1143], ["Ga", 0.0, 0.0, 0.1143], ["Ga", 0.1667, 0.3333, 0.1143], ["Ga", 0.3333, 0.6667, 0.1143], ["Ga", 0.3333, 0.1667, 0.1143], ["Ga", 0.5, 0.5, 0.1143], ["Ga", 0.6667, 0.8333, 0.1143], ["Ga", 0.5, 0.0, 0.1143], ["Ga", 0.6667, 0.3333, 0.1143], ["Ga", 0.8333, 0.6667, 0.1143], ["Ga", 0.8333, 0.1667, 0.1143], ["N", 0.1667, 0.6667, 0.1284], ["N", 0.3333, 1.0, 0.1284], ["N", 0.1667, 0.1667, 0.1284], ["N", 0.3333, 0.5, 0.1284], ["N", 0.5, 0.8333, 0.1284], ["N", 0.5, 0.3333, 0.1284], ["N", 0.6667, 0.6667, 0.1284], ["N", 0.8333, 1.0, 0.1284], ["N", 0.6667, 0.1667, 0.1284], ["N", 0.8333, 0.5, 0.1284], ["N", 0.0, 0.8333, 0.1284], ["N", 1.0, 0.3333, 0.1284], ["Ga", 0.1667, 0.6667, 0.1714], ["Ga", 0.3333, 1.0, 0.1714], ["Ga", 0.1667, 0.1667, 0.1714], ["Ga", 0.3333, 0.5, 0.1714], ["Ga", 0.5, 0.8333, 0.1714], ["Ga", 0.5, 0.3333, 0.1714], ["Ga", 0.6667, 0.6667, 0.1714], ["Ga", 0.8333, 1.0, 0.1714], ["Ga", 0.6667, 0.1667, 0.1714], ["Ga", 0.8333, 0.5, 0.1714], ["Ga", 0.0, 0.8333, 0.1714], ["Ga", 1.0, 0.3333, 0.1714], ["N", 0.0, 0.5, 0.1855], ["N", 0.1667, 0.8333, 0.1855], ["N", 0.0, 0.0, 0.1855], ["N", 0.1667, 0.3333, 0.1855], ["N", 0.3333, 0.6667, 0.1855], ["N", 0.3333, 0.1667, 0.1855], ["N", 0.5, 0.5, 0.1855], ["N", 0.6667, 0.8333, 0.1855], ["N", 0.5, 0.0, 0.1855], ["N", 0.6667, 0.3333, 0.1855], ["N", 0.8333, 0.6667, 0.1855], ["N", 0.8333, 0.1667, 0.1855], ["Ga", 0.0, 0.5, 0.2285], ["Ga", 0.1667, 0.8333, 0.2285], ["Ga", 0.0, 0.0, 0.2285], ["Ga", 0.1667, 0.3333, 0.2285], ["Ga", 0.3333, 0.6667, 0.2285], ["Ga", 0.3333, 0.1667, 0.2285], ["Ga", 0.5, 0.5, 0.2285], ["Ga", 0.6667, 0.8333, 0.2285], ["Ga", 0.5, 0.0, 0.2285], ["Ga", 0.6667, 0.3333, 0.2285], ["Ga", 0.8333, 0.6667, 0.2285], ["Ga", 0.8333, 0.1667, 0.2285], ["N", 0.1667, 0.6667, 0.2426], ["N", 0.3333, 1.0, 0.2426], ["N", 0.1667, 0.1667, 0.2426], ["N", 0.3333, 0.5, 0.2426], ["N", 0.5, 0.8333, 0.2426], ["N", 0.5, 0.3333, 0.2426], ["N", 0.6667, 0.6667, 0.2426], ["N", 0.8333, 1.0, 0.2426], ["N", 0.6667, 0.1667, 0.2426], ["N", 0.8333, 0.5, 0.2426], ["N", 0.0, 0.8333, 0.2426], ["N", 1.0, 0.3333, 0.2426], ["H", 0.3333, 1.0, 0.2651], ["H", 0.1667, 0.1667, 0.2651], ["H", 0.3333, 0.5, 0.2651], ["H", 0.5, 0.8333, 0.2651], ["H", 0.6667, 0.6667, 0.2651], ["H", 0.6667, 0.1667, 0.2651], ["H", 0.8333, 0.5, 0.2651], ["H", 0.0, 0.8333, 0.2651], ["H", 1.0, 0.3333, 0.2651], ["O", 0.1166, 0.9581, 0.7997], ["O", 0.3272, 0.1218, 0.8897], ["Sm", 0.9529, 0.208, 0.7483], ["Sm", 0.4675, 0.3021, 0.7381], ["O", 0.9612, 0.8295, 0.8457], ["Sm", 0.4925, 0.7778, 0.8073], ["O", 0.4876, 0.4957, 0.9578], ["O", 0.181, 0.8242, 0.725], ["O", 0.6142, 0.7523, 0.7683], ["O", 0.7027, 0.8088, 0.8261], ["O", 0.9603, 0.2887, 0.9019], ["Sm", 0.0092, 0.7772, 0.6918], ["O", 0.1648, 0.3576, 0.9616], ["O", 0.9057, 0.0086, 0.7727], ["Sm", 0.7223, 0.2578, 0.6779], ["O", 0.6663, 0.3443, 0.9605], ["O", 0.823, 0.1458, 0.6581], ["O", 0.2516, 0.8121, 0.7878], ["O", 0.1541, 0.2477, 0.7672], ["O", 0.8544, 0.74, 0.7714], ["Sm", 0.3584, 0.0574, 0.8115], ["Nb", 0.2913, 0.2501, 0.8728], ["O", 0.1749, 0.86, 0.9636], ["Sm", 0.0208, 0.7253, 0.8062], ["Sm", 0.0404, 0.1829, 0.9311], ["O", 0.4294, 0.7533, 0.8523], ["O", 0.796, 0.2606, 0.7688], ["O", 0.0125, 0.5856, 0.764], ["Nb", 0.9903, 0.2896, 0.8609], ["O", 0.886, 0.3517, 0.7165], ["Sm", 0.8141, 0.8074, 0.9322], ["O", 0.5556, 0.0031, 0.7967], ["O", 0.857, 0.6942, 0.6567], ["O", 0.2727, 0.3269, 0.9149], ["O", 0.0153, 0.0147, 0.6593], ["Sm", 0.821, 0.9739, 0.6841], ["Sm", 0.5941, 0.0528, 0.749], ["O", 0.9541, 0.4573, 0.6575], ["O", 0.4532, 0.4558, 0.7668], ["O", 0.5619, 0.2285, 0.8293], ["Sm", 0.5756, 0.6712, 0.8671], ["O", 0.2011, 0.3821, 0.6553], ["Sm", 0.2348, 0.6525, 0.8743], ["Nb", 0.7934, 0.8422, 0.749], ["O", 0.4911, 0.9924, 0.9552], ["O", 0.3771, 0.1256, 0.7689], ["Sm", 0.445, 0.6069, 0.7358], ["Sm", 0.3121, 0.9893, 0.9309], ["Sm", 0.0508, 0.6755, 0.9391], ["Sm", 0.8189, 0.3237, 0.9328], ["Sm", 0.9222, 0.969, 0.8215], ["O", 0.3515, 0.1756, 0.9571], ["Sm", 0.6595, 0.5791, 0.6813], ["Sm", 0.2013, 0.2082, 0.6802], ["Sm", 0.5067, 0.8272, 0.9303], ["O", 0.8533, 0.6659, 0.9583], ["Sm", 0.6772, 0.3987, 0.8607], ["O", 0.9865, 0.483, 0.9606], ["Nb", 0.9555, 0.7104, 0.8756], ["O", 0.5314, 0.0462, 0.6591], ["O", 0.5631, 0.1768, 0.7146], ["O", 0.4305, 0.8383, 0.7374], ["O", 0.6612, 0.7904, 0.658], ["O", 0.9816, 0.994, 0.9558], ["O", 0.6548, 0.8133, 0.9602], ["O", 0.8005, 0.5564, 0.8242], ["O", 0.1849, 0.8402, 0.6603], ["O", 0.2248, 0.5784, 0.7218], ["O", 0.6814, 0.4287, 0.7609], ["Nb", 0.2447, 0.7278, 0.751], ["O", 0.6812, 0.737, 0.7146], ["O", 0.0838, 0.1709, 0.8752], ["O", 0.1052, 0.7097, 0.8484], ["O", 0.8548, 0.3408, 0.8513], ["O", 0.3843, 0.6009, 0.9058], ["O", 0.6712, 0.8323, 0.9013], ["O", 0.8549, 0.1718, 0.9567], ["O", 0.3382, 0.6508, 0.9603], ["O", 0.9848, 0.5678, 0.8963], ["O", 0.7565, 0.0169, 0.7287], ["O", 0.337, 0.1528, 0.6561], ["O", 0.4789, 0.4112, 0.8773], ["Sm", 0.1438, 0.046, 0.7561], ["Sm", 0.6537, 0.5818, 0.7959], ["O", 0.2874, 0.7967, 0.9113], ["O", 0.3164, 0.6104, 0.7769], ["O", 0.8366, 0.5686, 0.7122], ["O", 0.9009, 0.1524, 0.8301], ["Sm", 0.2887, 0.4087, 0.8004], ["Nb", 0.331, 0.4907, 0.9406], ["Nb", 0.8479, 0.462, 0.7443], ["O", 0.7597, 0.6259, 0.8843], ["O", 0.2907, 0.2311, 0.8316], ["O", 0.2745, 0.1273, 0.7148], ["O", 0.4801, 0.5557, 0.8231], ["Sm", 0.0857, 0.4309, 0.6885], ["O", 0.6524, 0.2982, 0.9025], ["O", 0.0412, 0.2256, 0.7053], ["O", 0.4562, 0.4493, 0.704], ["Sm", 0.5159, 0.337, 0.9297], ["Sm", 0.7304, 0.1989, 0.8144], ["Sm", 0.3595, 0.0128, 0.6879], ["O", 0.1604, 0.4336, 0.8473], ["O", 0.6525, 0.3881, 0.6559], ["O", 0.9544, 0.9135, 0.7198], ["O", 0.0222, 0.8319, 0.9075]]}, "structure_after_r2scan": {"lattice_angstrom": [[9.567, 5.524, 0.0], [-9.567, 5.524, 0.0], [0.0, 0.0, 45.456]], "sites_fractional": [["Ga", 0.9947, 0.5, 0.6192], ["Ga", 0.1697, 0.8352, 0.6192], ["Ga", 0.0048, 0.0027, 0.618], ["Ga", 0.1686, 0.3369, 0.616], ["Ga", 0.3345, 0.6708, 0.6103], ["Ga", 0.334, 0.16, 0.6168], ["Ga", 0.5, 0.4984, 0.607], ["Ga", 0.6645, 0.8276, 0.6192], ["Ga", 0.5061, 0.0077, 0.6196], ["Ga", 0.6654, 0.3454, 0.6155], ["Ga", 0.8406, 0.6727, 0.6174], ["Ga", 0.8361, 0.1678, 0.6187], ["N", 0.1645, 0.6648, 0.6036], ["N", 0.3365, 0.9956, 0.6027], ["N", 0.1709, 0.1707, 0.6028], ["N", 0.3359, 0.505, 0.6009], ["N", 0.5032, 0.8377, 0.6038], ["N", 0.4935, 0.3292, 0.6006], ["N", 0.669, 0.6655, 0.6022], ["N", 0.8315, 0.9976, 0.6043], ["N", 0.671, 0.1757, 0.604], ["N", 0.8365, 0.5063, 0.6021], ["N", 0.0064, 0.8378, 0.603], ["N", 0.0008, 0.3363, 0.6035], ["Ga", 0.1637, 0.6665, 0.5601], ["Ga", 0.3337, 0.9985, 0.5606], ["Ga", 0.167, 0.1664, 0.5604], ["Ga", 0.3315, 0.4993, 0.5578], ["Ga", 0.5027, 0.8366, 0.5602], ["Ga", 0.4989, 0.3299, 0.5582], ["Ga", 0.6701, 0.6695, 0.5592], ["Ga", 0.8338, 0.0004, 0.5612], ["Ga", 0.6676, 0.1676, 0.5611], ["Ga", 0.8343, 0.5012, 0.56], ["Ga", 0.0016, 0.8346, 0.5606], ["Ga", 0.9988, 0.3336, 0.5608], ["N", 0.0, 0.5, 0.546], ["N", 0.1667, 0.8333, 0.546], ["N", 0.0, 0.0, 0.546], ["N", 0.1667, 0.3333, 0.546], ["N", 0.3333, 0.6667, 0.546], ["N", 0.3333, 0.1667, 0.546], ["N", 0.5, 0.5, 0.546], ["N", 0.6667, 0.8333, 0.546], ["N", 0.5, 0.0, 0.546], ["N", 0.6667, 0.3333, 0.546], ["N", 0.8333, 0.6667, 0.546], ["N", 0.8333, 0.1667, 0.546], ["Ga", 0.0, 0.5, 0.503], ["Ga", 0.1667, 0.8333, 0.503], ["Ga", 0.0, 0.0, 0.503], ["Ga", 0.1667, 0.3333, 0.503], ["Ga", 0.3333, 0.6667, 0.503], ["Ga", 0.3333, 0.1667, 0.503], ["Ga", 0.5, 0.5, 0.503], ["Ga", 0.6667, 0.8333, 0.503], ["Ga", 0.5, 0.0, 0.503], ["Ga", 0.6667, 0.3333, 0.503], ["Ga", 0.8333, 0.6667, 0.503], ["Ga", 0.8333, 0.1667, 0.503], ["N", 0.1667, 0.6667, 0.4889], ["N", 0.3333, 1.0, 0.4889], ["N", 0.1667, 0.1667, 0.4889], ["N", 0.3333, 0.5, 0.4889], ["N", 0.5, 0.8333, 0.4889], ["N", 0.5, 0.3333, 0.4889], ["N", 0.6667, 0.6667, 0.4889], ["N", 0.8333, 1.0, 0.4889], ["N", 0.6667, 0.1667, 0.4889], ["N", 0.8333, 0.5, 0.4889], ["N", 0.0, 0.8333, 0.4889], ["N", 1.0, 0.3333, 0.4889], ["Ga", 0.1667, 0.6667, 0.4458], ["Ga", 0.3333, 1.0, 0.4458], ["Ga", 0.1667, 0.1667, 0.4458], ["Ga", 0.3333, 0.5, 0.4458], ["Ga", 0.5, 0.8333, 0.4458], ["Ga", 0.5, 0.3333, 0.4458], ["Ga", 0.6667, 0.6667, 0.4458], ["Ga", 0.8333, 1.0, 0.4458], ["Ga", 0.6667, 0.1667, 0.4458], ["Ga", 0.8333, 0.5, 0.4458], ["Ga", 0.0, 0.8333, 0.4458], ["Ga", 1.0, 0.3333, 0.4458], ["N", 0.0, 0.5, 0.4318], ["N", 0.1667, 0.8333, 0.4318], ["N", 0.0, 0.0, 0.4318], ["N", 0.1667, 0.3333, 0.4318], ["N", 0.3333, 0.6667, 0.4318], ["N", 0.3333, 0.1667, 0.4318], ["N", 0.5, 0.5, 0.4318], ["N", 0.6667, 0.8333, 0.4318], ["N", 0.5, 0.0, 0.4318], ["N", 0.6667, 0.3333, 0.4318], ["N", 0.8333, 0.6667, 0.4318], ["N", 0.8333, 0.1667, 0.4318], ["Ga", 0.0, 0.5, 0.3887], ["Ga", 0.1667, 0.8333, 0.3887], ["Ga", 0.0, 0.0, 0.3887], ["Ga", 0.1667, 0.3333, 0.3887], ["Ga", 0.3333, 0.6667, 0.3887], ["Ga", 0.3333, 0.1667, 0.3887], ["Ga", 0.5, 0.5, 0.3887], ["Ga", 0.6667, 0.8333, 0.3887], ["Ga", 0.5, 0.0, 0.3887], ["Ga", 0.6667, 0.3333, 0.3887], ["Ga", 0.8333, 0.6667, 0.3887], ["Ga", 0.8333, 0.1667, 0.3887], ["N", 0.1667, 0.6667, 0.3746], ["N", 0.3333, 1.0, 0.3746], ["N", 0.1667, 0.1667, 0.3746], ["N", 0.3333, 0.5, 0.3746], ["N", 0.5, 0.8333, 0.3746], ["N", 0.5, 0.3333, 0.3746], ["N", 0.6667, 0.6667, 0.3746], ["N", 0.8333, 1.0, 0.3746], ["N", 0.6667, 0.1667, 0.3746], ["N", 0.8333, 0.5, 0.3746], ["N", 0.0, 0.8333, 0.3746], ["N", 1.0, 0.3333, 0.3746], ["H", 0.3333, 1.0, 0.3522], ["H", 0.1667, 0.1667, 0.3522], ["H", 0.3333, 0.5, 0.3522], ["H", 0.5, 0.8333, 0.3522], ["H", 0.6667, 0.6667, 0.3522], ["H", 0.6667, 0.1667, 0.3522], ["H", 0.8333, 0.5, 0.3522], ["H", 0.0, 0.8333, 0.3522], ["H", 1.0, 0.3333, 0.3522], ["Ga", 0.9948, 0.4916, 0.0013], ["Ga", 0.1677, 0.8397, 0.0032], ["Ga", 0.9956, 0.9937, 0.9987], ["Ga", 0.1632, 0.3315, 0.0036], ["Ga", 0.3302, 0.666, 0.0019], ["Ga", 0.3341, 0.1673, 0.9991], ["Ga", 0.5001, 0.5015, 0.0026], ["Ga", 0.6634, 0.8305, 0.001], ["Ga", 0.4995, 0.0012, 0.9981], ["Ga", 0.6687, 0.3349, 0.0006], ["Ga", 0.8351, 0.6626, 0.0004], ["Ga", 0.8333, 0.1624, 0.9973], ["N", 0.163, 0.6653, 0.0141], ["N", 0.3381, 0.0051, 0.0148], ["N", 0.1646, 0.1628, 0.0134], ["N", 0.3323, 0.4998, 0.0154], ["N", 0.4968, 0.8335, 0.0141], ["N", 0.4994, 0.3341, 0.0142], ["N", 0.6679, 0.6649, 0.0146], ["N", 0.8313, 0.9978, 0.0138], ["N", 0.6679, 0.165, 0.0128], ["N", 0.8335, 0.4984, 0.0157], ["N", 0.997, 0.8326, 0.0153], ["N", 0.9955, 0.3271, 0.0153], ["Ga", 0.1657, 0.6662, 0.0572], ["Ga", 0.3353, 0.0016, 0.0572], ["Ga", 0.1663, 0.1648, 0.0567], ["Ga", 0.3335, 0.5003, 0.058], ["Ga", 0.4999, 0.8345, 0.0569], ["Ga", 0.4999, 0.3328, 0.0571], ["Ga", 0.6677, 0.6669, 0.0573], ["Ga", 0.8337, 0.0007, 0.0565], ["Ga", 0.6672, 0.166, 0.056], ["Ga", 0.8332, 0.5001, 0.0576], ["Ga", 0.9988, 0.8335, 0.0574], ["Ga", 0.9981, 0.3318, 0.0575], ["N", 0.0, 0.5, 0.0712], ["N", 0.1667, 0.8333, 0.0712], ["N", 0.0, 0.0, 0.0712], ["N", 0.1667, 0.3333, 0.0712], ["N", 0.3333, 0.6667, 0.0712], ["N", 0.3333, 0.1667, 0.0712], ["N", 0.5, 0.5, 0.0712], ["N", 0.6667, 0.8333, 0.0712], ["N", 0.5, 0.0, 0.0712], ["N", 0.6667, 0.3333, 0.0712], ["N", 0.8333, 0.6667, 0.0712], ["N", 0.8333, 0.1667, 0.0712], ["Ga", 0.0, 0.5, 0.1143], ["Ga", 0.1667, 0.8333, 0.1143], ["Ga", 0.0, 0.0, 0.1143], ["Ga", 0.1667, 0.3333, 0.1143], ["Ga", 0.3333, 0.6667, 0.1143], ["Ga", 0.3333, 0.1667, 0.1143], ["Ga", 0.5, 0.5, 0.1143], ["Ga", 0.6667, 0.8333, 0.1143], ["Ga", 0.5, 0.0, 0.1143], ["Ga", 0.6667, 0.3333, 0.1143], ["Ga", 0.8333, 0.6667, 0.1143], ["Ga", 0.8333, 0.1667, 0.1143], ["N", 0.1667, 0.6667, 0.1284], ["N", 0.3333, 1.0, 0.1284], ["N", 0.1667, 0.1667, 0.1284], ["N", 0.3333, 0.5, 0.1284], ["N", 0.5, 0.8333, 0.1284], ["N", 0.5, 0.3333, 0.1284], ["N", 0.6667, 0.6667, 0.1284], ["N", 0.8333, 1.0, 0.1284], ["N", 0.6667, 0.1667, 0.1284], ["N", 0.8333, 0.5, 0.1284], ["N", 0.0, 0.8333, 0.1284], ["N", 1.0, 0.3333, 0.1284], ["Ga", 0.1667, 0.6667, 0.1714], ["Ga", 0.3333, 1.0, 0.1714], ["Ga", 0.1667, 0.1667, 0.1714], ["Ga", 0.3333, 0.5, 0.1714], ["Ga", 0.5, 0.8333, 0.1714], ["Ga", 0.5, 0.3333, 0.1714], ["Ga", 0.6667, 0.6667, 0.1714], ["Ga", 0.8333, 1.0, 0.1714], ["Ga", 0.6667, 0.1667, 0.1714], ["Ga", 0.8333, 0.5, 0.1714], ["Ga", 0.0, 0.8333, 0.1714], ["Ga", 1.0, 0.3333, 0.1714], ["N", 0.0, 0.5, 0.1855], ["N", 0.1667, 0.8333, 0.1855], ["N", 0.0, 0.0, 0.1855], ["N", 0.1667, 0.3333, 0.1855], ["N", 0.3333, 0.6667, 0.1855], ["N", 0.3333, 0.1667, 0.1855], ["N", 0.5, 0.5, 0.1855], ["N", 0.6667, 0.8333, 0.1855], ["N", 0.5, 0.0, 0.1855], ["N", 0.6667, 0.3333, 0.1855], ["N", 0.8333, 0.6667, 0.1855], ["N", 0.8333, 0.1667, 0.1855], ["Ga", 0.0, 0.5, 0.2285], ["Ga", 0.1667, 0.8333, 0.2285], ["Ga", 0.0, 0.0, 0.2285], ["Ga", 0.1667, 0.3333, 0.2285], ["Ga", 0.3333, 0.6667, 0.2285], ["Ga", 0.3333, 0.1667, 0.2285], ["Ga", 0.5, 0.5, 0.2285], ["Ga", 0.6667, 0.8333, 0.2285], ["Ga", 0.5, 0.0, 0.2285], ["Ga", 0.6667, 0.3333, 0.2285], ["Ga", 0.8333, 0.6667, 0.2285], ["Ga", 0.8333, 0.1667, 0.2285], ["N", 0.1667, 0.6667, 0.2426], ["N", 0.3333, 1.0, 0.2426], ["N", 0.1667, 0.1667, 0.2426], ["N", 0.3333, 0.5, 0.2426], ["N", 0.5, 0.8333, 0.2426], ["N", 0.5, 0.3333, 0.2426], ["N", 0.6667, 0.6667, 0.2426], ["N", 0.8333, 1.0, 0.2426], ["N", 0.6667, 0.1667, 0.2426], ["N", 0.8333, 0.5, 0.2426], ["N", 0.0, 0.8333, 0.2426], ["N", 1.0, 0.3333, 0.2426], ["H", 0.3333, 1.0, 0.2651], ["H", 0.1667, 0.1667, 0.2651], ["H", 0.3333, 0.5, 0.2651], ["H", 0.5, 0.8333, 0.2651], ["H", 0.6667, 0.6667, 0.2651], ["H", 0.6667, 0.1667, 0.2651], ["H", 0.8333, 0.5, 0.2651], ["H", 0.0, 0.8333, 0.2651], ["H", 1.0, 0.3333, 0.2651], ["O", 0.1023, 0.9272, 0.8057], ["O", 0.2933, 0.0893, 0.886], ["Sm", 0.9591, 0.1852, 0.7508], ["Sm", 0.4411, 0.2708, 0.7415], ["O", 0.8735, 0.747, 0.8415], ["Sm", 0.4807, 0.7706, 0.8069], ["O", 0.4774, 0.502, 0.96], ["O", 0.1678, 0.8036, 0.7266], ["O", 0.609, 0.7312, 0.7704], ["O", 0.6915, 0.8347, 0.8287], ["O", 0.0132, 0.3345, 0.9027], ["Sm", 0.9904, 0.7027, 0.6903], ["O", 0.1642, 0.3485, 0.9626], ["O", 0.91, 0.98, 0.7734], ["Sm", 0.7015, 0.2505, 0.6785], ["O", 0.6752, 0.3512, 0.9611], ["O", 0.8448, 0.1744, 0.6591], ["O", 0.2342, 0.7789, 0.7888], ["O", 0.1714, 0.217, 0.7653], ["O", 0.8456, 0.7132, 0.7716], ["Sm", 0.3461, 0.0256, 0.8158], ["Nb", 0.2814, 0.2366, 0.8733], ["O", 0.1703, 0.8648, 0.9639], ["Sm", 0.0, 0.6862, 0.8067], ["Sm", 0.0387, 0.1729, 0.9306], ["O", 0.416, 0.7539, 0.8533], ["O", 0.7954, 0.2448, 0.7673], ["O", 0.995, 0.5568, 0.7611], ["Nb", 0.9914, 0.2769, 0.8613], ["O", 0.87, 0.3204, 0.716], ["Sm", 0.8073, 0.8008, 0.9329], ["O", 0.5498, 0.003, 0.7991], ["O", 0.8446, 0.6965, 0.6569], ["O", 0.27, 0.3208, 0.9146], ["O", 0.0242, 0.0245, 0.6573], ["Sm", 0.8334, 0.9694, 0.6841], ["Sm", 0.5841, 0.0321, 0.7505], ["O", 0.9733, 0.5034, 0.6593], ["O", 0.4498, 0.4431, 0.7689], ["O", 0.5386, 0.2135, 0.8335], ["Sm", 0.5843, 0.6847, 0.867], ["O", 0.2086, 0.3838, 0.6543], ["Sm", 0.2225, 0.6333, 0.8754], ["Nb", 0.7818, 0.8179, 0.7486], ["O", 0.4888, 0.9922, 0.9574], ["O", 0.3651, 0.0822, 0.7703], ["Sm", 0.4293, 0.5858, 0.736], ["Sm", 0.3163, 0.9947, 0.9302], ["Sm", 0.0487, 0.6697, 0.9397], ["Sm", 0.8161, 0.315, 0.9297], ["Sm", 0.9229, 0.9652, 0.8237], ["O", 0.3483, 0.1795, 0.9586], ["Sm", 0.6315, 0.5655, 0.6791], ["Sm", 0.2187, 0.2106, 0.6814], ["Sm", 0.5064, 0.8322, 0.9298], ["O", 0.8506, 0.6607, 0.9604], ["Sm", 0.6664, 0.3769, 0.8661], ["O", 0.9847, 0.4735, 0.9614], ["Nb", 0.9319, 0.6965, 0.8766], ["O", 0.5324, 0.0294, 0.6591], ["O", 0.5506, 0.1576, 0.7159], ["O", 0.4148, 0.809, 0.7394], ["O", 0.647, 0.7852, 0.6579], ["O", 0.9792, 0.9856, 0.9583], ["O", 0.6446, 0.8071, 0.9615], ["O", 0.7929, 0.4784, 0.8215], ["O", 0.1755, 0.8183, 0.659], ["O", 0.2005, 0.5527, 0.7212], ["O", 0.6628, 0.3852, 0.7649], ["Nb", 0.2244, 0.6965, 0.7515], ["O", 0.6557, 0.7072, 0.7159], ["O", 0.0562, 0.1471, 0.8753], ["O", 0.0858, 0.7047, 0.8531], ["O", 0.8244, 0.2855, 0.8614], ["O", 0.3883, 0.5986, 0.9062], ["O", 0.6812, 0.8562, 0.9012], ["O", 0.851, 0.1646, 0.9565], ["O", 0.3239, 0.6439, 0.9606], ["O", 0.9245, 0.5394, 0.8978], ["O", 0.7544, 0.9868, 0.7318], ["O", 0.3427, 0.138, 0.6558], ["O", 0.4673, 0.3847, 0.8783], ["Sm", 0.1269, 0.9875, 0.7562], ["Sm", 0.6454, 0.5515, 0.7969], ["O", 0.2695, 0.7812, 0.9132], ["O", 0.2909, 0.581, 0.7765], ["O", 0.7858, 0.5055, 0.7109], ["O", 0.9277, 0.1781, 0.8235], ["Sm", 0.273, 0.3881, 0.8017], ["Nb", 0.3216, 0.4887, 0.9408], ["Nb", 0.8239, 0.4209, 0.7448], ["O", 0.7345, 0.6142, 0.891], ["O", 0.2657, 0.2154, 0.8328], ["O", 0.2613, 0.0934, 0.7152], ["O", 0.4765, 0.5484, 0.8249], ["Sm", 0.0638, 0.3993, 0.6865], ["O", 0.6077, 0.2432, 0.906], ["O", 0.0271, 0.1888, 0.7053], ["O", 0.4226, 0.4154, 0.7037], ["Sm", 0.5168, 0.3475, 0.9317], ["Sm", 0.7292, 0.222, 0.8149], ["Sm", 0.3459, 0.9802, 0.689], ["O", 0.1512, 0.4292, 0.846], ["O", 0.643, 0.3865, 0.6533], ["O", 0.9312, 0.865, 0.7184], ["O", 0.0115, 0.8321, 0.9051]]}, "definitions": "The barrier for holes is the channel's valence edge less the insulator's, and that for electrons is the insulator's conduction edge less the channel's. By our own rule, the glass's valence edge passes over one filled level for every 20 anions, which in oxides usually puts it 0.2 to 0.7 eV under the highest, and with nitrogen can put it further. Its conduction edge passes over up to as many empty levels that are spread over fewer than ten atoms.", "run_times": ["r²SCAN and HSE06 on the channel's crystal in our DFT code (4 atoms): 11 s on 16 vCPUs (Intel Xeon).", "melt, quench and vibrations of the glass with PET-MAD, 6 runs (97 atoms): 1,228 to 1,365 s each on 4 vCPUs (AMD EPYC).", "r²SCAN relaxation of the glass in our DFT code, 6 runs (97 atoms): 435 to 869 s each on 16 vCPUs (Intel Xeon).", "levels of the glass in our DFT code, once with HSE06 and twice with dielectric-dependent PBE0, 6 runs (97 atoms): 341 to 503 s each on 16 vCPUs (Intel Xeon).", "melt and quench of the insulator on the channel with PET-MAD, 10 runs (274 atoms): 863 to 1,478 s each on 16 vCPUs (AMD EPYC).", "r²SCAN relaxation of the stack in our DFT code, 10 runs (364 atoms): 474 to 1,004 s each on 16 vCPUs (Intel Xeon)."]}